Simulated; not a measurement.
{"formula": "Ni3Cu4Au2", "space_group": "C2/m", "property": "Mössbauer parameters", "of": {"nucleus": "197Au"}, "method": {"name": "r²SCAN", "program": "dft", "known_error": "Those of linear gold(I) were 11 to 38% too small, and those of square-planar gold(III) up to 1.9 mm/s off, most of all where the measured one is near zero. These runs use the DFT code's usual PAW data, as the ground state did."}, "notes": ["The hyperfine field rests on the calculated magnetic order, leaves out its orbital and dipolar parts, which can be as large, and isn't given as a value. It has hardly been tested at this nucleus, and may be several times off.", "Spin–orbit coupling is left out, which can move the gradients at and beside Au. In our tests it moved some heavy elements' by next to nothing, and Bi's in Bi₂Se₃ by over half.", "The gradients are those of the magnetic state, whose order, uneven filling of the orbitals or slight distortion can give a site a gradient or an asymmetry that the structure's symmetry forbids.", "The line was fitted to shifts from −1.47 to +2.45 mm/s, so one outside that range may be further off."], "caution": "The crystal's structure or ground state is in some doubt; see the notes after the results.", "values": {"sites": {"Au": {"isomer_shift_mm_per_s": null, "quadrupole_splitting_mm_per_s": -0.37, "Vzz_1e21_V_per_m2": -3.2, "asymmetry": 0.75, "Vzz_axis": "at 35° to its shortest bond (to Ni)", "contact_hyperfine_field_T": null}}}, "structure": {"cell": {"a": 8.198, "b": 3.669, "c": 7.848, "beta": 108.24}, "sites": [["Ni", "2a", 0, 0, 0], ["Ni", "4i", 0.3399, 0, 0.4499], ["Cu", "4i", 0.0035, 0, 0.3421], ["Cu", "4i", 0.335, 0, 0.1112], ["Au", "4i", 0.331, 0, 0.7758]], "relaxed_in": "r²SCAN", "starting_structure": "a calculated one from the Alexandria database"}, "ground_state": {"method": "r²SCAN", "program": "dft", "energy_above_hull_meV_per_atom": 73, "magnetic_order": "ferromagnetic", "kind_of_order_is_decided_in_this_method": false}, "notes_on_the_results": {"notes": ["The parameters are for atoms at rest. Velocities are for the γ ray of 77.3 keV. The splitting has the sign of eQVzz, for the ground level's tabulated quadrupole moment Q of +547 mb (Stone, IAEA, INDC(NDS)-0833, 2021).", "At Au the isomer shift comes out as +3.01 mm/s.", "At Au the calculation gives a contact hyperfine field of −8.2 T, counted as positive along the crystal's net spin moment.", "By Löwdin's projections in the DFT code, Au's d orbitals hold 9.71 electrons, and dxy + dx²−y² − (dxz + dyz)/2 − dz² is +0.01, with z along the axis of Vzz. These counts move charge from anions to cations, so they compare only between sites with like neighbours, and to about 0.03 electron. A positive imbalance makes Vzz more positive, but uneven p orbitals, which aren't counted, often outweigh it.", "The isomer shift is against a source in Pt, from the density at the nucleus by a straight line that is fitted to the measured shifts of 12 sites. It misses those by nearly a fifth of their range, so the shift isn't given as a value.", "The remaining notes are on the crystal's structure and ground state.", "The magnetic order is undecided, since the lowest states are too close to rank with confidence. DFT often gives a metal weak moments that the real one lacks, so this one's may not be real."]}, "run_times": {"this_property": ["r²SCAN single point with electric field gradients (9 atoms, 3,888 k-points, spin-polarised): 6.2 min on 16 vCPUs (Intel Xeon).", "r²SCAN single point with electric field gradients on a coarser k-mesh as a check (9 atoms, 1,944 k-points, spin-polarised): 4.1 min on 16 vCPUs (Intel Xeon).", "r²SCAN single point (9 atoms, 800 k-points, spin-polarised): 2.4 min on 16 vCPUs (Intel Xeon).", "Together these used 3.4 vCPU-hours."]}}